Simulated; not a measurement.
{"formula": "PtAl", "space_group": "P2_13", "property": "pair of antisites", "of": {"defect": "Al and Pt on each other's sites", "charge": 0}, "method": {"name": "r²SCAN supercell, relaxed in a fixed cell", "program": "dft", "known_error": "It wasn't checked against measurement; in seven tests a larger cell changed it by up to 0.34 eV, and may change it by more where the two atoms aren't neighbours or leave their sites."}, "notes": ["Two nearby atoms of unlike elements, from among Al and Pt, were exchanged in a supercell of 64 atoms that repeats every 9.8 Å, and all atoms were relaxed in the fixed cell.", "The values leave out spin–orbit coupling."], "caution": "The crystal's structure or ground state is in some doubt; see the notes after the results.", "values": {"energy_to_exchange_two_nearby_atoms_eV": 3.29}, "structure": {"cell": {"a": 4.879}, "sites": [["Pt", "4a", 0.0951, 0.0951, 0.0951], ["Al", "4a", 0.4059, 0.4059, 0.4059]], "relaxed_in": "r²SCAN", "starting_structure": "a calculated one from the Materials Project"}, "ground_state": {"method": "r²SCAN", "program": "dft", "energy_above_hull_meV_per_atom": 0, "magnetic_order": "none"}, "notes_on_the_results": {"notes": ["The cheapest pair is Al–Pt (2.60 Å), whose exchange takes 3.29 eV.", "The mean distance to the atoms that were nearest to each site goes from 2.61 to 2.72 Å with Pt on Al's site and from 2.61 to 2.69 Å with Al on Pt's site.", "A learned potential (PET-OMat) gave DFT its first guesses, and found no other low minimum by pushing the atoms around this pair, leaving aside any in which it goes back. Also relaxed: Al–Pt (2.63 Å), 0.23 eV higher.", "The remaining notes are on the crystal's structure and ground state.", "Learned potentials relaxed some other structures of this formula and put them higher, and DFT didn't calculate them, so one may still be lower.", "Spin–orbit coupling takes the ground state's density of states at the Fermi level from 0.14 to 0.17 per eV per atom."]}, "run_times": {"this_property": ["The learned potential PET-OMat, relaxations of a supercell with an antisite pair (64 atoms, 2 defect positions): 23 s on 16 vCPUs (AMD EPYC).", "r²SCAN relaxation in a fixed cell, 3 runs (64 atoms, 3×3×3 k-mesh): from 3.8 min to 9.1 min (both of those: 4 steps) on 16 vCPUs, summing to 21 min.", "r²SCAN single point, 4 runs (64 atoms, 3×3×3 k-mesh, spin-polarised): 2.6 to 8.7 min each on 16 vCPUs, summing to 23 min.", "r²SCAN single point, 2 runs (8 atoms): 6 s (6×6×6 k-mesh) and 24 s (2,000 k-points) on 4 vCPUs (Intel Xeon).", "r²SCAN single point (64 atoms, 250 k-points): 5.6 min on 32 vCPUs (AMD EPYC).", "Together these used 15 vCPU-hours.", "Its runs, timed or not, include those on the perfect crystal."]}}